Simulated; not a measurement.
{"formula": "Mg2Pd2In", "space_group": "R-3m", "property": "optical response and colour of a metal", "method": {"name": "r²SCAN", "program": "dft", "known_error": "In our tests on 21 metals, its reflectance near 633 nm missed the measured one by 4 percentage points in the median, but by 19 to 28 in copper, TiN and AuAl₂, and in an earlier test by 38 in VN."}, "notes": ["The spectrum is that of independent particles, without local fields or spin–orbit coupling. The free electrons' damping isn't calculated, but taken as 0.1 eV. The transitions between bands are smeared by 0.1 eV, and their lifetimes, which would smooth peaks and dips, are left out.", "A reflectance is a flat surface's at normal incidence, and the colour is that of its mirror reflection in daylight. They and ε are means over polarisations. The film is free-standing and has that mean ε, and the sunlight is AM1.5G. The sphere is far smaller than the wavelength, and a value for a range is a mean over photon energy. The dip is the lowest clear local minimum from 390 to 750 nm, and its place is only rough.", "The lowest plasmon is taken as the first energy at which ε₁ rises through zero with an ε₂ under 2, or under 5 if that zero is sharp. The strongest peak of energy loss can lie far higher. Over 8 eV ε₁ often grazes zero, so the plasmon can be many eV wide, and another zero could have counted. Its energy hasn't been tested against measurement."], "structure": {"cell": {"a": 4.529, "c": 14.614}, "sites": [["Mg", "6c", 0, 0, 0.2142], ["Pd", "6c", 0, 0, 0.4031], ["In", "3a", 0, 0, 0]], "relaxed_in": "r²SCAN", "starting_structure": "a calculated one from the Alexandria database"}, "values": {"unscreened_plasma_energy_of_free_electrons_eV": 6.98, "least_unscreened_plasma_energy_over_polarisations_eV": 5.52, "polarisation_of_plasmon_and_onset": "across c", "lowest_plasmon_eV": 11.89, "interband_onset_eV": null, "reflectance_percent": {"450 nm": 38, "550 nm": 49, "633 nm": 70, "650 nm": 72}, "permittivity_at_633_nm": {"ε1": -8.6, "ε2": 6.4}, "dip_in_reflectance": {"wavelength_nm": 450, "reflectance_percent": 38}, "interband_ε2": {"0.5 eV": 19, "0.75 eV": 12, "1 eV": 13, "1.25 eV": 14, "1.5 eV": 10, "2 eV": 5.4, "3 eV": 9.6, "5 eV": 4.9}, "plasmonic_quality_−ε1/ε2_at_633_nm": 1.4, "colour_CIELAB": {"L*": 77, "a*": 13, "b*": 16, "C*": 20}, "sunlight_absorbed_by_an_opaque_piece_percent": 32, "daylight_through_a_10_nm_film_percent": 53, "width_of_hyperbolic_range_eV": 0.0, "absorption_of_a_small_sphere_in_water_um2_per_um3": {"400 to 700 nm": 28, "700 to 1350 nm": 4.2}, "mean_interband_ε2_from_800_to_2500_nm": 13}, "ground_state": {"method": "r²SCAN", "program": "dft", "energy_above_hull_meV_per_atom": 28, "magnetic_order": "none"}, "notes_on_the_results": {"notes": ["The free electrons' plasma energy is 6.98 eV (7.6 across c and 5.5 along c). The plasmon is given for light polarised across c, where the crystal conducts best. That polarisation's ε₁ first rises through zero at 2.70 eV, but with an ε₂ of 7.1 that is too damped to count as a plasmon. The lowest zero that is sharp, or has little loss, is the plasmon at 11.89 eV.", "Up to 8 eV, the mean ε₂ of the transitions between bands has a local peak of 11 at 3.4 eV. For light polarised across c, the ε₂ of the transitions between bands is already over 1 at 0.3 eV, the lowest energy that is looked at, so no onset is given. A clear window, in which it stays under 1 just above the plasmon, is looked for only where the plasmon lies under 5 eV.", "At 633 nm, by axis, ε is −10 + 5.5i across c and −5.8 + 8.0i along c. Depending on the polarisation, it reflects 76% across c and 58% along c, a contrast of 18 points.", "Between 0.5 and 5 eV, a small sphere of it in water absorbs with its most prominent peak at 2.26 eV, where its cross-section for each volume is 41 μm² per μm³ and ε is −4.1 + 4.8i for the polarisation that absorbs most. By 5 eV that cross-section has risen further, to 101. The sphere's plasmon needs ε₁ near −3.5 and a small ε₂.", "From 2.23 eV to 2.69 eV, ε₁ is negative for one polarisation and positive for another, and that is the widest of several such stretches. But to count as hyperbolic it has to be larger in size than ε₂ in both, and no such range is 0.05 eV wide. Within that stretch it comes nearest at 2.40 eV, where ε is −2.1 + 5.6i across c and 2.8 + 8.7i along c."]}, "run_times": {"this_property": ["r²SCAN single point with independent-particle optics (5 atoms, 700 k-points, 175-point k-mesh for the optics, 73 bands, k·p interpolation between the k-points): 34 s on 4 vCPUs (AMD EPYC)."]}}